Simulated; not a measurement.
{"formula": "C11H5AuCl2F5N", "space_group": "P-1", "property": "electric field gradients and quadrupole couplings", "method": {"name": "r²SCAN+rVV10", "program": "dft", "known_error": "These runs use's own PAW data, which differ from the ground state's."}, "notes": ["The gradients are for atoms at rest. Vzz is the tensor's principal value of largest size. A coupling is the size of eQVzz/h, for the isotope's tabulated quadrupole moment Q (Stone, IAEA, INDC(NDS)-0833, 2021). A site's number counts its element's sites in the structure's order.", "Spin–orbit coupling is left out, which can move the gradients at and beside Au. In our tests it moved some heavy elements' by next to nothing, and Bi's in Bi₂Se₃ by over half.", "Our tests had no ²H, and no ¹⁴N in a molecule. Where water or a CH₃, NH₃ or NH₄ group turns, a measured coupling is an average, and can be far smaller.", "The remaining notes are on the crystal's structure and ground state.", "In a crystal of molecules, the gap in r²SCAN+rVV10 was typically 35 to 45% narrower than by G₀W₀ in our tests."], "caution": "Some of these results are doubtful; see the notes after them.", "structure": {"cell": {"a": 7.505, "b": 7.643, "c": 12.829, "alpha": 82.63, "beta": 75.56, "gamma": 63.09}, "sites": [["N", "2i", 0.1756, 0.2272, 0.1379], ["H", "2i", 0.0053, 0.0833, 0.1257], ["H", "2i", 0.0091, 0.191, 0.4453], ["H", "2i", 0.1112, 0.9435, 0.677], ["H", "2i", 0.2411, 0.3489, 0.3622], ["H", "2i", 0.3382, 0.37, 0.1625], ["Au", "2i", 0.2637, 0.2515, 0.9679], ["C", "2i", 0.0114, 0.8732, 0.7085], ["C", "2i", 0.052, 0.1413, 0.1811], ["C", "2i", 0.0564, 0.2007, 0.3587], ["C", "2i", 0.1852, 0.2884, 0.3131], ["C", "2i", 0.2356, 0.2634, 0.7391], ["C", "2i", 0.2413, 0.3002, 0.2021], ["C", "2i", 0.2973, 0.2707, 0.6279], ["C", "2i", 0.3485, 0.273, 0.807], ["C", "2i", 0.4098, 0.6989, 0.3518], ["C", "2i", 0.4761, 0.2888, 0.5821], ["C", "2i", 0.4739, 0.7073, 0.2408], ["Cl", "2i", 0.238, 0.5577, 0.9834], ["Cl", "2i", 0.2944, 0.9444, 0.948], ["F", "2i", 0.0614, 0.2467, 0.7783], ["F", "2i", 0.1853, 0.2606, 0.5644], ["F", "2i", 0.2377, 0.6798, 0.3954], ["F", "2i", 0.3559, 0.6974, 0.1816], ["F", "2i", 0.4621, 0.7053, 0.5249]], "relaxed_in": "r²SCAN+rVV10", "starting_structure": "a measured one from the Crystallography Open Database"}, "values": {"sites": {"N": {"Vzz_1e21_V_per_m2": -3.49, "asymmetry": 0.03, "isotope": "14N", "quadrupole_coupling_size_MHz": 1.72, "highest_NQR_line_MHz": 1.31}, "H1": {"Vzz_1e21_V_per_m2": 2.61, "asymmetry": 0.09, "isotope": "2H", "quadrupole_coupling_size_MHz": 0.18, "highest_NQR_line_MHz": 0.139}, "H2": {"Vzz_1e21_V_per_m2": 2.74, "asymmetry": 0.04, "isotope": "2H", "quadrupole_coupling_size_MHz": 0.189, "highest_NQR_line_MHz": 0.144}, "H3": {"Vzz_1e21_V_per_m2": 2.8, "asymmetry": 0.07, "isotope": "2H", "quadrupole_coupling_size_MHz": 0.193, "highest_NQR_line_MHz": 0.148}, "H4": {"Vzz_1e21_V_per_m2": 2.77, "asymmetry": 0.07, "isotope": "2H", "quadrupole_coupling_size_MHz": 0.192, "highest_NQR_line_MHz": 0.147}, "H5": {"Vzz_1e21_V_per_m2": 2.64, "asymmetry": 0.1, "isotope": "2H", "quadrupole_coupling_size_MHz": 0.183, "highest_NQR_line_MHz": 0.141}, "Au": {"Vzz_1e21_V_per_m2": -18.1, "asymmetry": 0.88, "Vzz_axis": "along its bonds to C and N", "isotope": "197Au", "quadrupole_coupling_size_MHz": 239, "highest_NQR_line_MHz": 134}, "C1": {"Vzz_1e21_V_per_m2": 3.09, "asymmetry": 0.06}, "C2": {"Vzz_1e21_V_per_m2": 3.62, "asymmetry": 0.93}, "C3": {"Vzz_1e21_V_per_m2": 4.26, "asymmetry": 0.06}, "C4": {"Vzz_1e21_V_per_m2": 3.11, "asymmetry": 0.04}, "C5": {"Vzz_1e21_V_per_m2": 3.65, "asymmetry": 0.8}, "C6": {"Vzz_1e21_V_per_m2": 3.53, "asymmetry": 0.92}, "C7": {"Vzz_1e21_V_per_m2": 4.34, "asymmetry": 0.44}, "C8": {"Vzz_1e21_V_per_m2": 1.41, "asymmetry": 0.76}, "C9": {"Vzz_1e21_V_per_m2": 4.31, "asymmetry": 0.45}, "C10": {"Vzz_1e21_V_per_m2": 4.2, "asymmetry": 0.55}, "C11": {"Vzz_1e21_V_per_m2": 3.56, "asymmetry": 0.84}, "Cl1": {"Vzz_1e21_V_per_m2": 28.5, "asymmetry": 0.07, "isotope": "35Cl", "quadrupole_coupling_size_MHz": 56.4, "highest_NQR_line_MHz": 28.2}, "Cl2": {"Vzz_1e21_V_per_m2": 27.7, "asymmetry": 0.1, "isotope": "35Cl", "quadrupole_coupling_size_MHz": 54.7, "highest_NQR_line_MHz": 27.4}, "F1": {"Vzz_1e21_V_per_m2": 28.3, "asymmetry": 0.16}, "F2": {"Vzz_1e21_V_per_m2": 28.6, "asymmetry": 0.12}, "F3": {"Vzz_1e21_V_per_m2": 28.6, "asymmetry": 0.12}, "F4": {"Vzz_1e21_V_per_m2": 28.4, "asymmetry": 0.17}, "F5": {"Vzz_1e21_V_per_m2": 28.6, "asymmetry": 0.12}}}, "ground_state": {"method": "r²SCAN+rVV10", "program": "dft", "energy_above_hull_meV_per_atom": 318, "magnetic_order": "none"}, "notes_on_the_results": {"notes": ["By Löwdin's projections in the DFT code, Au's d orbitals hold 9.20 electrons, and dxy + dx²−y² − (dxz + dyz)/2 − dz² is +0.37, with z along the axis of Vzz. These counts move charge from anions to cations, so they compare only between sites with like neighbours, and to about 0.03 electron. A positive imbalance makes Vzz more positive, but uneven p orbitals, which aren't counted, often outweigh it.", "The gradient at Au is less sure than the known error says. Those of linear gold(I) were 11 to 38% too small, and those of square-planar gold(III) up to 1.9 mm/s off, most of all where the measured one is near zero.", "Where the asymmetry is near 1, Vzz's sign and axis say little."]}, "run_times": {"this_property": ["r²SCAN+rVV10 single point with electric field gradients (50 atoms, 75 k-points): 86 s on 4 vCPUs (Intel Xeon).", "r²SCAN+rVV10 single point (50 atoms, 75 k-points): 36 s on 16 vCPUs (AMD EPYC).", "Together these used 15 vCPU-minutes."]}}